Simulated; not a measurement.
{"formula": "Sc5AsTe5", "space_group": "C2/m", "property": "surface energy and work function", "of": {"face": "(0 1 0)", "termination": "Sc5AsTe5, with Sc5AsTe5 at 2.89 Å beneath it as cut"}, "method": {"name": "r²SCAN+rVV10 on a slab", "program": "dft", "known_error": "In our r²SCAN tests, work functions were 0.2 eV too low on average and up to 0.7 (37 faces of 16 crystals), and five elements' mean surface energies within 21% of measurement; compounds' are untested."}, "notes": ["The surface stress is rough: in our test on one face of a metal, it went from 0.8 to 1.9 N/m with the mesh and the thickness.", "The cut breaks 8.1 Sc–Te (2.90 Å) and 2.0 Sc–As (2.89 Å) bonds per nm², for the two new faces together.", "The slab is bare and stoichiometric. A learned potential (PET-OMat) chose its cut and starting positions, from which r²SCAN+rVV10 relaxed it. A reconstruction may have been missed, and no other thickness was tried.", "The values leave out spin–orbit coupling."], "values": {"surface_energy_J_per_m2": 0.5, "work_function_eV": 3.84, "tensile_surface_stress_averaged_over_directions_N_per_m": 1.2, "outer_atoms_move_out_from_slab_middle_A": {"Sc": -0.24, "Te": {"least": 0.18, "greatest": 0.53}, "As": -0.12}}, "structure": {"cell": {"a": 12.867, "b": 5.78, "c": 8.125, "beta": 108.64}, "sites": [["Sc", "2a", 0, 0, 0], ["Sc", "4i", 0.3434, 0, 0.1582], ["Sc", "4i", 0.3462, 0, 0.6857], ["As", "2b", 0, 0.5, 0], ["Te", "2d", 0, 0.5, 0.5], ["Te", "4i", 0.1644, 0, 0.8254], ["Te", "4i", 0.1709, 0, 0.3358]], "relaxed_in": "r²SCAN+rVV10", "starting_structure": "a calculated one from the Alexandria database", "slab": {"atoms": 44, "thickness_A": 11.6, "surface_cell": {"a": 8.13, "b": 12.84, "gamma": 108.2}}}, "ground_state": {"method": "r²SCAN+rVV10", "program": "dft", "energy_above_hull_meV_per_atom": 44, "magnetic_order": "none"}, "run_times": {"this_property": ["The learned potential PET-OMat, first guess at the structure, which DFT may not use (11 atoms): 14 s on 4 vCPUs (AMD EPYC).", "The learned potential PET-OMat, screening and relaxations of candidate slabs, 3 runs (at most 112 atoms): from 40 s (1 face) to 3.4 min (15 faces) on 16 vCPUs, summing to 5.1 min.", "r²SCAN+rVV10 relaxation in a fixed cell, 3 runs (cell with vacuum): from 51 s (44 atoms, 15 k-points, 5 steps) to 3.2 min (44 atoms, 24 k-points, 4 steps) on 16 vCPUs, summing to 5.5 min.", "r²SCAN+rVV10 relaxation in a fixed cell (22 atoms, 28 k-points, cell with vacuum, 4 steps): 5 s on one H100 GPU.", "r²SCAN+rVV10 single point, 5 runs: from 74 s (22 atoms, 432 k-points) to 3.6 min (44 atoms, 48 k-points, cell with vacuum) on 16 vCPUs, summing to 11 min.", "r²SCAN+rVV10 single point (11 atoms, 900 k-points): 4 s on one H100 GPU.", "r²SCAN+rVV10 single point, 2 runs: 97 s (11 atoms, 720 k-points) and 2.1 min (22 atoms, 60 k-points, cell with vacuum) on 4 vCPUs (AMD EPYC 9R45).", "Together these used 6.1 vCPU-hours and 9 s of an H100.", "These runs were for 4 cuts of its faces together."]}}